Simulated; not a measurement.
{"formula": "Sc3As", "space_group": "I-4", "property": "a calculation that gave no result", "of": {"calculation": "the spins' linear response", "settings": {"transition": "Néel", "functional": "r2SCAN"}}, "method": {"name": "the spins' linear response, for the crystal as relaxed in r²SCAN", "program": "dft"}, "notes": ["The remaining notes are on the crystal's structure and ground state.", "r²SCAN can give a metal moments that are too large, or that the real one lacks, and can choose the wrong order."], "caution": "The crystal's structure or ground state is in some doubt; see the notes after the results.", "structure": {"cell": {"a": 11.15, "c": 5.488}, "sites": [["Sc", "8g", 0.0339, 0.1397, 0.2291], ["Sc", "8g", 0.0831, 0.61, 0.002], ["Sc", "8g", 0.175, 0.7163, 0.5043], ["As", "8g", 0.0459, 0.1987, 0.7248]], "relaxed_in": "r²SCAN", "starting_structure": "a calculated one from the Alexandria database"}, "ground_state": {"method": "r²SCAN", "program": "dft", "energy_above_hull_meV_per_atom": 33, "magnetic_order": "antiferromagnetic", "kind_of_order_is_decided_in_this_method": false}, "notes_on_the_results": {"notes": ["The calculation in r²SCAN gave no ordering temperature. The response couldn't be completed, as happens where a moment dies on the finer mesh or the state is unstable, so there are no values.", "The remaining notes are on the crystal's structure and ground state.", "Another structure of this formula, one built by analogy with a form of Sc₃P, in space group Pnma, lies 27 meV per atom below the crystal.", "The magnetic order is undecided, since the lowest states are too close to rank with confidence."]}, "run_times": {"this_calculation": ["r²SCAN single point (16 atoms, 45 k-points, spin-polarised, light settings): 91 s on 4 vCPUs (Intel Xeon).", "r²SCAN single point with exchange couplings, stopped by an error (16 atoms, 375 k-points, spin-polarised): 49 min on 16 vCPUs (Intel Xeon).", "Together these used 13 vCPU-hours."]}}